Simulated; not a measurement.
{"material": "amorphous SiO₂/largely crystalline HfO₂ with an oxide layer of 50% Sc and 50% W", "family": "dipole layers between amorphous silica and largely crystalline hafnia", "design": {"dopant": "W", "codopant": "Sc", "share": 50}, "added_cations_1e14_per_cm2": {"Sc": 3.63, "W": 3.63}, "method": "Learned potentials made this structure. NEP89 quenched the two films, and PET-MAD relaxed them, and then, with every mass set to 25 u, melted the middle of the stack at 5000 K, held it at 3200 K for 4.5 ps, cooled it to 1400 K in 9 ps and then to 100 K, and relaxed it. r²SCAN at 500 eV (PAW, Γ point, dipole correction) then relaxed it for up to 12 steps, towards 0.12 eV/Å. Atoms tagged 0 stayed where the potentials put them, and those tagged 2 moved as one body. The undoped stacks' and crystalline oxides' values were calculated beforehand in the DFT code, with the same PAW files. A threshold shift is the vacuum step of a blank, which is the same stack with a layer of HfO₂, less this stack's.", "check_against_measurements": "This method missed its check: for six elements, differences between mean shifts were 0.32 V off, where 0.25 was allowed and predicting no change gives 0.44. That supports a large change's direction, and not its size. The other quantities are unchecked. Measured with Sc alone, in other stacks: −0.05 V for a whole film of its oxide, with fixed charge taken out (Adachi et al., ECS Transactions 11(4), 157, 2007). No measured shift was compared for W.", "limits": "There is no silicon channel, gate metal or fixed charge, and the layer was put at the interface by hand. The potentials have no explicit long-range electrostatics. PET-MAD's energies favour large dipoles more than r²SCAN's do, so it probably exaggerates differences between layers. The slab's free faces can set its gap. The melt's height is fixed by an assumed volume for each oxide, which the added thickness mostly repeats.", "note": "This is one small glass. Its step scatters from glass to glass by 0.6 to 1.2 V, depending on the layer, so only the mean of many is a prediction. A state's shares are as the DFT code divides it among the atoms, and another division would give other shares.", "zero_of_the_shifts": "The blank only adds HfO₂ to HfO₂, which should shift nothing, yet its vacuum step lies 0.26 ± 0.05 V from that of the stack with no layer, for an unknown cause. So the zero of these shifts is unsure by about that much, and those from the blank were mostly more negative than the measured ones. This layer's mean shift is negative from the blank and positive from the stack with no layer, so the calculation doesn't show which way it moves a threshold.", "threshold_shift_of_all_cells_V": {"mean": -0.121, "standard_error": 0.074, "cells": 128, "mean_from_the_stack_with_no_layer": 0.144}, "r2SCAN": {"vacuum_step_hafnia_less_silica_eV": -1.122, "slab_gap_eV": 3.26, "highest_filled_state_shares": {"O": 0.96, "Si": 0.0, "Hf": 0.04, "Sc": 0.0, "W": 0.0}, "lowest_empty_state_shares": {"O": 0.38, "Si": 0.0, "Hf": 0.06, "Sc": 0.06, "W": 0.5}, "threshold_shift_V": -0.558, "largest_force_left_eV_per_angstrom": 0.107, "dopants": {"Sc": {"effective_coordination_number": 4.52, "oxygen_bond_angstrom": 2.052, "share_of_its_oxygens_on_Si": 0.44, "share_of_its_oxygens_on_Hf": 0.39}, "W": {"effective_coordination_number": 4.16, "oxygen_bond_angstrom": 1.803, "share_of_its_oxygens_on_Si": 0.06, "share_of_its_oxygens_on_Hf": 0.56}}, "Si_O_Si_bridges": 43, "oxygens_on_one_Si": 10, "O_O_bonds": 0}, "structure_from_the_learned_potentials": {"cell_angstrom": [10.5, 10.5, 30.0], "elements": "O O Si O O Si O Si Si O O O Si O O O O O O O O O O Si O O O O O Si Si O Si Si O O O O Si O O O O Si Si O Si Si Si O O Si Si O Si O O O Si O O O Si O Si O O Si O O O Si O O Hf O O O Hf O Hf O O O O O O Hf O O Hf O O O O O Hf O Hf O Hf O Hf O Hf Hf O Hf Hf Hf O Hf O O Hf O O Hf O Hf O Hf O O O O O O O O Hf Hf O Hf O O O O Hf O Hf O O O O O O O O O O O O Sc O W W O O O Sc O O O W O Sc Sc O W", "tags": "10111001000001111011110001100110010111100010001010000010110100100001101012122121121112211211112112221122221222212121212211221221111211122221121211111111111111111111111111", "positions_angstrom": [[6.82, 7.881, 11.576], [4.267, 9.809, 8.884], [3.315, 1.754, 11.662], [0.131, 1.554, 15.076], [1.994, 2.051, 12.598], [1.011, 0.326, 6.837], [6.202, 9.382, 6.963], [0.436, 3.079, 15.479], [4.406, 6.244, 7.305], [1.91, 1.123, 5.735], [3.037, 5.492, 7.696], [6.726, 3.792, 5.276], [10.164, 8.204, 6.724], [1.18, 6.543, 10.078], [8.164, 3.916, 11.648], [4.602, 4.303, 17.038], [8.242, 1.311, 11.775], [7.624, 4.59, 7.694], [2.105, 9.227, 10.396], [10.265, 10.187, 12.814], [4.184, 3.092, 11.608], [2.921, 1.207, 10.186], [8.337, 10.475, 7.954], [10.288, 6.881, 9.265], [7.386, 8.302, 9.002], [1.814, 4.04, 9.407], [8.861, 9.435, 10.906], [5.408, 3.419, 7.557], [9.9, 5.67, 8.259], [3.747, 9.954, 13.49], [6.529, 8.483, 13.087], [10.489, 1.35, 7.542], [3.357, 1.663, 6.262], [2.084, 5.213, 10.491], [8.288, 2.269, 6.622], [1.574, 4.606, 11.884], [3.682, 5.467, 10.624], [2.3, 9.269, 13.161], [7.976, 8.148, 10.471], [9.252, 4.658, 5.772], [2.946, 2.609, 7.543], [0.332, 9.541, 6.111], [5.021, 8.944, 13.418], [2.288, 4.052, 7.871], [7.985, 3.82, 6.304], [8.599, 2.178, 9.258], [8.753, 10.374, 12.248], [4.647, 9.438, 7.343], [2.795, 10.274, 9.414], [0.233, 6.815, 6.089], [1.908, 10.267, 8.061], [6.268, 4.406, 8.547], [8.918, 1.454, 7.86], [4.84, 5.424, 5.94], [0.896, 3.265, 12.462], [10.433, 8.205, 8.338], [4.147, 0.597, 12.42], [6.013, 3.963, 10.057], [7.622, 9.087, 7.617], [9.142, 7.0, 10.42], [4.16, 0.255, 6.49], [5.475, 5.844, 8.514], [8.792, 2.607, 10.926], [4.175, 7.852, 7.096], [10.364, 5.351, 6.727], [8.543, 8.26, 6.564], [1.026, 4.237, 6.87], [4.895, 4.481, 11.166], [5.677, 5.21, 12.343], [4.233, 2.712, 5.346], [10.375, 2.692, 11.331], [5.255, 3.833, 5.961], [0.994, 4.871, 18.544], [6.698, 0.625, 24.664], [9.556, 3.968, 18.442], [6.701, 4.124, 24.674], [1.446, 0.623, 24.665], [4.427, 0.569, 17.197], [2.742, 9.365, 24.296], [8.119, 9.472, 18.894], [7.439, 5.511, 20.677], [9.468, 2.373, 22.905], [5.44, 0.644, 21.098], [0.25, 0.607, 21.055], [6.056, 5.971, 19.382], [9.139, 7.625, 24.717], [6.746, 5.871, 22.712], [6.754, 2.371, 20.593], [5.853, 4.106, 21.153], [6.743, 9.374, 22.707], [1.443, 2.249, 20.6], [8.006, 0.662, 20.785], [3.314, 5.26, 19.622], [5.308, 7.857, 21.03], [6.747, 2.381, 22.71], [9.851, 3.734, 16.471], [2.686, 4.03, 17.84], [1.494, 5.869, 22.712], [2.745, 2.368, 24.298], [6.698, 7.626, 24.666], [6.807, 9.412, 20.568], [2.733, 0.566, 20.81], [7.994, 9.371, 24.291], [4.214, 9.367, 22.905], [0.08, 0.622, 23.191], [7.995, 2.371, 24.295], [8.278, 1.518, 18.076], [7.995, 5.872, 24.297], [2.743, 5.866, 24.3], [0.08, 7.622, 23.191], [3.888, 7.619, 24.722], [9.434, 0.546, 19.37], [3.893, 4.117, 24.724], [0.86, 6.956, 12.793], [5.329, 7.619, 23.194], [0.251, 7.601, 20.918], [4.217, 5.869, 22.912], [6.669, 0.466, 17.514], [1.446, 7.618, 24.667], [0.083, 4.122, 23.195], [2.881, 2.504, 19.104], [8.241, 8.114, 15.625], [9.139, 0.619, 24.716], [9.466, 9.373, 22.899], [10.173, 8.375, 14.916], [3.887, 0.614, 24.718], [1.497, 2.378, 22.711], [0.164, 9.381, 19.088], [0.64, 4.069, 21.109], [2.823, 9.728, 18.665], [1.656, 9.295, 20.495], [5.334, 4.121, 23.199], [7.013, 7.346, 14.14], [4.184, 0.754, 19.379], [4.311, 7.524, 18.214], [4.219, 2.371, 22.911], [1.493, 9.37, 22.708], [9.142, 4.12, 24.718], [5.328, 0.619, 23.192], [9.206, 5.759, 19.48], [9.298, 7.784, 19.19], [1.45, 4.121, 24.673], [8.792, 7.323, 17.276], [9.467, 5.872, 22.908], [0.081, 2.275, 19.08], [9.123, 5.882, 14.382], [1.309, 10.021, 16.467], [7.897, 7.623, 20.661], [0.419, 3.778, 13.943], [8.249, 3.632, 20.177], [3.538, 8.345, 16.056], [1.885, 3.237, 16.235], [1.366, 6.054, 15.573], [1.016, 10.478, 14.533], [7.519, 4.313, 17.619], [6.263, 3.795, 16.497], [3.075, 9.826, 16.754], [6.65, 4.494, 14.92], [3.251, 0.184, 14.876], [6.376, 2.063, 16.164], [1.371, 5.856, 20.504], [7.284, 9.677, 16.146], [2.756, 7.58, 20.49], [5.667, 9.845, 18.965], [0.231, 6.66, 14.431], [7.632, 9.708, 13.24], [7.423, 5.092, 13.121], [0.974, 8.737, 11.808], [5.728, 2.061, 18.908], [4.406, 6.777, 19.714]]}, "structure_after_r2SCAN": {"cell_angstrom": [10.5, 10.5, 30.0], "elements": "O O Si O O Si O Si Si O O O Si O O O O O O O O O O Si O O O O O Si Si O Si Si O O O O Si O O O O Si Si O Si Si Si O O Si Si O Si O O O Si O O O Si O Si O O Si O O O Si O O Hf O O O Hf O Hf O O O O O O Hf O O Hf O O O O O Hf O Hf O Hf O Hf O Hf Hf O Hf Hf Hf O Hf O O Hf O O Hf O Hf O Hf O O O O O O O O Hf Hf O Hf O O O O Hf O Hf O O O O O O O O O O O O Sc O W W O O O Sc O O O W O Sc Sc O W", "tags": "10111001000001111011110001100110010111100010001010000010110100100001101012122121121112211211112112221122221222212121212211221221111211122221121211111111111111111111111111", "positions_angstrom": [[6.814, 7.778, 11.518], [4.267, 9.809, 8.884], [3.388, 1.63, 11.668], [0.236, 1.207, 14.947], [2.071, 1.92, 12.583], [1.011, 0.326, 6.837], [6.202, 9.382, 6.963], [0.588, 2.704, 15.4], [4.406, 6.244, 7.305], [1.91, 1.123, 5.735], [3.037, 5.492, 7.696], [6.726, 3.792, 5.276], [10.164, 8.204, 6.724], [1.17, 6.507, 10.118], [8.21, 3.803, 11.636], [4.811, 3.684, 16.973], [8.346, 1.205, 11.841], [7.624, 4.59, 7.694], [2.098, 9.144, 10.335], [10.306, 9.882, 12.8], [4.251, 2.968, 11.594], [2.941, 1.14, 10.195], [8.337, 10.475, 7.954], [10.288, 6.881, 9.265], [7.386, 8.302, 9.002], [1.796, 4.022, 9.395], [8.833, 9.411, 10.843], [5.408, 3.419, 7.557], [9.9, 5.67, 8.259], [3.823, 9.769, 13.438], [6.598, 8.299, 13.065], [10.489, 1.35, 7.542], [3.357, 1.663, 6.262], [2.073, 5.148, 10.518], [8.288, 2.269, 6.622], [1.56, 4.474, 11.877], [3.674, 5.371, 10.665], [2.386, 9.101, 13.054], [7.975, 8.106, 10.456], [9.252, 4.658, 5.772], [2.946, 2.609, 7.543], [0.332, 9.541, 6.111], [5.095, 8.763, 13.399], [2.288, 4.052, 7.871], [7.985, 3.82, 6.304], [8.599, 2.178, 9.258], [8.807, 10.225, 12.259], [4.647, 9.438, 7.343], [2.789, 10.23, 9.408], [0.233, 6.815, 6.089], [1.908, 10.267, 8.061], [6.268, 4.406, 8.547], [8.918, 1.454, 7.86], [4.84, 5.424, 5.94], [0.951, 3.089, 12.43], [10.433, 8.205, 8.338], [4.218, 0.46, 12.414], [6.028, 3.961, 10.054], [7.622, 9.087, 7.617], [9.159, 6.975, 10.426], [4.16, 0.255, 6.49], [5.475, 5.844, 8.514], [8.837, 2.493, 10.936], [4.175, 7.852, 7.096], [10.364, 5.351, 6.727], [8.543, 8.26, 6.564], [1.026, 4.237, 6.87], [4.906, 4.392, 11.192], [5.674, 5.082, 12.396], [4.233, 2.712, 5.346], [10.431, 2.544, 11.297], [5.255, 3.833, 5.961], [1.233, 4.192, 18.494], [6.936, -0.119, 24.544], [9.785, 3.283, 18.408], [6.939, 3.38, 24.554], [1.685, -0.121, 24.544], [4.611, 0.013, 17.108], [2.98, 8.621, 24.175], [8.367, 8.749, 18.826], [7.653, 4.796, 20.572], [9.706, 1.628, 22.785], [5.676, -0.085, 20.982], [0.475, -0.13, 20.927], [6.272, 5.273, 19.264], [9.378, 6.88, 24.596], [6.984, 5.127, 22.592], [7.013, 1.653, 20.489], [6.086, 3.379, 21.03], [6.981, 8.63, 22.587], [1.658, 1.522, 20.48], [8.244, -0.059, 20.68], [3.564, 4.555, 19.52], [5.516, 7.172, 20.871], [6.985, 1.637, 22.59], [10.013, 3.292, 16.432], [2.915, 3.369, 17.776], [1.733, 5.125, 22.592], [2.983, 1.624, 24.178], [6.937, 6.882, 24.545], [7.027, 8.699, 20.43], [2.96, -0.151, 20.721], [8.232, 8.627, 24.17], [4.453, 8.623, 22.785], [0.319, -0.122, 23.07], [8.233, 1.626, 24.174], [8.482, 0.857, 18.006], [8.233, 5.127, 24.177], [2.982, 5.122, 24.18], [0.318, 6.877, 23.071], [4.126, 6.874, 24.602], [9.659, -0.179, 19.256], [4.131, 3.373, 24.604], [1.074, 6.768, 12.822], [5.567, 6.875, 23.074], [0.491, 6.87, 20.813], [4.455, 5.125, 22.791], [6.843, -0.084, 17.383], [1.685, 6.874, 24.547], [0.322, 3.378, 23.075], [3.087, 1.798, 18.991], [8.393, 7.495, 15.574], [9.378, -0.125, 24.595], [9.704, 8.629, 22.779], [10.316, 7.964, 14.95], [4.126, -0.131, 24.598], [1.735, 1.634, 22.591], [0.405, 8.65, 18.969], [0.859, 3.335, 20.988], [3.051, 9.064, 18.551], [1.879, 8.58, 20.38], [5.572, 3.377, 23.078], [7.08, 7.056, 13.993], [4.411, 0.071, 19.302], [4.529, 6.788, 18.01], [4.458, 1.627, 22.791], [1.731, 8.625, 22.588], [9.381, 3.376, 24.598], [5.567, -0.125, 23.072], [9.406, 5.052, 19.384], [9.521, 7.07, 19.098], [1.688, 3.377, 24.552], [8.959, 6.662, 17.191], [9.706, 5.127, 22.788], [0.309, 1.553, 18.959], [9.203, 5.64, 14.317], [1.444, 9.598, 16.449], [8.11, 6.897, 20.558], [0.492, 3.543, 13.936], [8.504, 2.918, 20.132], [3.657, 7.882, 15.892], [2.06, 2.779, 16.107], [1.526, 5.687, 15.54], [1.07, 10.076, 14.539], [7.703, 3.619, 17.606], [6.474, 3.229, 16.417], [3.219, 9.332, 16.667], [6.858, 4.085, 14.908], [3.326, -0.137, 14.877], [6.585, 1.507, 16.015], [1.626, 5.138, 20.408], [7.499, 9.098, 16.073], [2.986, 6.88, 20.327], [5.908, 9.194, 18.809], [0.404, 6.287, 14.392], [7.678, 9.531, 13.216], [7.443, 4.911, 13.126], [1.048, 8.514, 11.753], [5.935, 1.402, 18.825], [4.633, 6.094, 19.543]]}, "run_times": ["melt and quench of 2 cells with the learned potential PET-MAD, 64 runs (170 atoms): 4,254 to 5,451 s each on 4 vCPUs (AMD EPYC).", "r²SCAN relaxation, 128 runs (170 atoms): 150 to 1,060 s each on 16 vCPUs (AMD EPYC, Intel Xeon).", "HSE06 single point, 4 runs (170 atoms): 448 to 1,343 s each on 16 vCPUs (AMD EPYC, Intel Xeon)."]}